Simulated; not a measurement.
{"formula": "Ba6Sb2PBr3", "space_group": "C2/m", "property": "electric field gradients and quadrupole couplings", "method": {"name": "r²SCAN+rVV10", "program": "dft", "known_error": "In our tests on 74 crystals, 83 quadrupole couplings of various elements lay typically 10% from the measured ones, and within 25% four times in five, though small ones can be far off."}, "notes": ["The gradients are for atoms at rest. Vzz is the tensor's principal value of largest size. A coupling is the size of eQVzz/h, for the isotope's tabulated quadrupole moment Q (Stone, IAEA, INDC(NDS)-0833, 2021). A site's number counts its element's sites in the structure's order.", "Spin–orbit coupling is left out, which can move the gradients at and beside Sb. In our tests it moved some heavy elements' by next to nothing, and Bi's in Bi₂Se₃ by over half.", "The remaining notes are on the crystal's structure and ground state.", "Without spin–orbit coupling, a narrow gap in r²SCAN+rVV10 of a compound of Sb, Te, Hg or Tl can be too wide as well as too narrow."], "structure": {"cell": {"a": 8.479, "b": 14.684, "c": 8.234, "beta": 110.12}, "sites": [["Ba", "4i", 0.2414, 0, 0.7744], ["Ba", "8j", 0.2349, 0.1586, 0.2287], ["Sb", "4g", 0, 0.333, 0], ["P", "2a", 0, 0, 0], ["Br", "2d", 0, 0.5, 0.5], ["Br", "4h", 0, 0.1668, 0.5]], "relaxed_in": "r²SCAN+rVV10", "starting_structure": "a calculated one from the Alexandria database"}, "values": {"sites": {"Ba1": {"Vzz_1e21_V_per_m2": 5.29, "asymmetry": 0.09, "isotope": "137Ba", "quadrupole_coupling_size_MHz": 30.2, "highest_NQR_line_MHz": 15.1}, "Ba2": {"Vzz_1e21_V_per_m2": 4.62, "asymmetry": 0.13, "isotope": "137Ba", "quadrupole_coupling_size_MHz": 26.4, "highest_NQR_line_MHz": 13.2}, "Sb": {"Vzz_1e21_V_per_m2": 5.4, "asymmetry": 0.02, "isotope": "121Sb", "quadrupole_coupling_size_MHz": 70.8, "highest_NQR_line_MHz": 21.3}, "P": {"Vzz_1e21_V_per_m2": 1.3, "asymmetry": 0.09}, "Br1": {"Vzz_1e21_V_per_m2": -3.88, "asymmetry": 0.73, "Vzz_axis": "at 57° to its shortest bond (to Ba)", "isotope": "79Br", "quadrupole_coupling_size_MHz": 29.0, "highest_NQR_line_MHz": 15.7}, "Br2": {"Vzz_1e21_V_per_m2": -3.83, "asymmetry": 0.36, "Vzz_axis": "at 58° to its shortest bond (to Ba)", "isotope": "79Br", "quadrupole_coupling_size_MHz": 28.6, "highest_NQR_line_MHz": 14.6}}}, "ground_state": {"method": "r²SCAN+rVV10", "program": "dft", "energy_above_hull_meV_per_atom": 27, "magnetic_order": "none"}, "notes_on_the_results": {"notes": ["By Löwdin's projections, Br1's p orbital along the axis of Vzz holds 1.82 electrons, and the two across it 1.81 each on average; Br2's p orbital along the axis of Vzz holds 1.82 electrons, and the two across it 1.81 each on average. These counts move charge from anions to cations, so they compare only between sites with like neighbours, and to about 0.03 electron. In our tests an imbalance of under 0.2 electron followed the gradient poorly."]}, "run_times": {"this_property": ["r²SCAN+rVV10 single point with electric field gradients (12 atoms, 100 k-points): 19 s on 16 vCPUs (Intel Xeon).", "r²SCAN+rVV10 single point (12 atoms, 100 k-points): 17 s on 16 vCPUs (Intel Xeon).", "Together these used 9.6 vCPU-minutes."]}}